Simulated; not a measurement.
{"series": "Capture at the levels of v_O–H_i in α-quartz SiO₂", "what_changes": "the charge", "about": "These values are gathered from the members' own records, and the series may have further members that aren't given here. A pair of members is compared in the methods that have both. The methods disagree on it if two put it in opposite orders, each by more than any stated margin, and it's otherwise too close to tell if one is within that margin. Signs are counted likewise. A percentage is null where the mean size is within the margin. Agreement between methods doesn't show that they're right.", "quantities": [{"quantity": "the level above the valence band, in eV", "methods_and_checks": ["DFT, in supercells of 120 to 224 sites, with the screened hybrid HSE06, r²SCAN with 1/ε∞ of exact exchange (DD-r²SCAN), the middle-range hybrid HISS and plain r²SCAN. Each has its own band edges and its own curves, along the line between the two charges' minima. A small v is a vacancy. HSE06's levels passed their lab check, missing 55 measured ones, mostly in Si, Ge and GaN, by 0.13 eV on average (10% of the gap), while HISS's and r²SCAN's failed it. HSE06's differences within a host missed by 0.14 eV, nearly their own mean size, its only three in oxides were about 0.4 eV too shallow, and no gate oxide or silicon nitride was checked."], "members": [{"member": "(+3/+2)", "note": "+2 is never the stable charge. Its own record has further notes."}, {"member": "(+1/0)", "note": "0 is never the stable charge. Its own record has further notes.", "HSE06": 5.23, "DD-r²SCAN": 6.89, "HISS": 5.98, "r²SCAN": 4.28}, {"member": "(0/-1)", "note": "0 is never the stable charge. Its own record has further notes.", "HSE06": 5.14, "DD-r²SCAN": 7.1, "HISS": 5.94, "r²SCAN": 4.35}]}, {"quantity": "the mean of the two charges' relaxation energies, in eV"}, {"quantity": "the classical barrier to capturing an electron, in eV, where the level is in the gap and the curves give one under 2.5", "methods_and_checks": ["DFT, in supercells of 120 to 224 sites, with the screened hybrid HSE06, r²SCAN with 1/ε∞ of exact exchange (DD-r²SCAN), the middle-range hybrid HISS and plain r²SCAN. Each has its own band edges and its own curves, along the line between the two charges' minima. A small v is a vacancy. These missed their lab check: half of 16 in HSE06 were 0.12 to 2.3 eV where the measured activation energy is under 0.09, so a high one doesn't show that the real capture is slow."], "members": [{"member": "(+3/+2)", "note": "+2 is never the stable charge. Its own record has further notes. HSE06's is not found, as the level stops moving. HISS's rests on an extended curve."}, {"member": "(+1/0)", "note": "0 is never the stable charge. Its own record has further notes. HSE06's, DD-r²SCAN's, HISS's and r²SCAN's rest on an extended curve.", "DD-r²SCAN": 0.03}, {"member": "(0/-1)", "note": "0 is never the stable charge. Its own record has further notes.", "HSE06": 0.0, "HISS": 0.03, "r²SCAN": 0.08}]}, {"quantity": "the classical barrier to capturing a hole, in eV, where the level is in the gap and the curves give one under 2.5", "methods_and_checks": ["DFT, in supercells of 120 to 224 sites, with the screened hybrid HSE06, r²SCAN with 1/ε∞ of exact exchange (DD-r²SCAN), the middle-range hybrid HISS and plain r²SCAN. Each has its own band edges and its own curves, along the line between the two charges' minima. A small v is a vacancy. These missed their lab check: half of 16 in HSE06 were 0.12 to 2.3 eV where the measured activation energy is under 0.09, so a high one doesn't show that the real capture is slow."], "members": [{"member": "(+3/+2)", "note": "+2 is never the stable charge. Its own record has further notes."}, {"member": "(+1/0)", "note": "0 is never the stable charge. Its own record has further notes. HSE06's is not found, as the level stops moving."}, {"member": "(0/-1)", "note": "0 is never the stable charge. Its own record has further notes. HSE06's is not found, as the level stops moving. In HSE06 the carrier moves to other atoms on the way to the valence band, and the curves follow it."}]}]}